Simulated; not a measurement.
{"formula": "Ca4Ag", "space_group": "C2/c", "property": "electric field gradients and quadrupole couplings", "method": {"name": "r²SCAN", "program": "dft", "known_error": "In our tests on 74 crystals, none a known magnet or with a U, 83 quadrupole couplings lay typically 10% from the measured ones, but small ones can be far off, and in four salts with nearly degenerate d orbitals Fe's Mössbauer splittings were mostly 1.6 to 3 times too large."}, "notes": ["The gradients are for atoms at rest. Vzz is the tensor's principal value of largest size. A coupling is the size of eQVzz/h, for the isotope's tabulated quadrupole moment Q (Stone, IAEA, INDC(NDS)-0833, 2021). A site's number counts its element's sites in the structure's order.", "The gradients are those of the magnetic state, whose order, uneven filling of the orbitals or slight distortion can give a site a gradient or an asymmetry that the structure's symmetry forbids. Where it makes a site's atoms differ, the largest is given. An NQR line leaves out the hyperfine field of that order, which would split it."], "caution": "Some of these results are doubtful; see the notes after them.", "values": {"sites": {"Ca1": {"Vzz_1e21_V_per_m2": 1.82, "asymmetry": 0.04, "Vzz_axis": "at 87° to its shortest bond (to Ag)", "isotope": "43Ca", "quadrupole_coupling_size_MHz": 1.8, "highest_NQR_line_MHz": 0.385}, "Ca2": {"Vzz_1e21_V_per_m2": 1.05, "asymmetry": 0.21, "Vzz_axis": "at 82° to its shortest bond (to Ag)", "isotope": "43Ca", "quadrupole_coupling_size_MHz": 1.03, "highest_NQR_line_MHz": 0.22}, "Ag": {"Vzz_1e21_V_per_m2": 3.2, "asymmetry": 0.44}}}, "structure": {"cell": {"a": 16.457, "b": 7.374, "c": 6.571, "beta": 112.85}, "sites": [["Ca", "8f", 0.0782, 0.178, 0.0768], ["Ca", "8f", 0.1719, 0.3463, 0.6691], ["Ag", "4e", 0, 0.5002, 0.25]], "relaxed_in": "r²SCAN", "starting_structure": "a calculated one from the Alexandria database"}, "ground_state": {"method": "r²SCAN", "program": "dft", "energy_above_hull_meV_per_atom": 42, "magnetic_order": "ferromagnetic", "kind_of_order_is_decided_in_this_method": false}, "notes_on_the_results": {"notes": ["At Ca2, a coarser mesh of k-points changes the gradient by 13%.", "At Ag, a coarser mesh of k-points may change the gradient by up to a quarter, or by 0.04 × 10²¹ V/m² where it is small.", "The remaining notes are on the crystal's structure and ground state.", "The magnetic order is undecided, since the lowest states are too close to rank with confidence. DFT often gives a metal weak moments that the real one lacks, so this one's may not be real."]}, "run_times": {"this_property": ["r²SCAN single point with electric field gradients, 2 runs (10 atoms, spin-polarised): 2.4 min (576 k-points) and 4.5 min (1,188 k-points) on 16 vCPUs (AMD EPYC)."]}}